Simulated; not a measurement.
{"formula": "Mg2TiFeRh4", "space_group": "P4/mmm", "property": "Bader charges", "method": {"name": "r²SCAN, with Bader's analysis of the density", "program": "our DFT code", "known_error": "In our tests on over 100 crystals, our DFT code's and VASP's mean charges of an element differed by 0.01 e in the median, and by about 0.3 e at most, in perchlorates, where our DFT code's match a calculation with all the electrons."}, "notes": ["A Bader charge is not an oxidation state: in a salt it's usually smaller, and in an alloy it also counts how the atoms share the space.", "Our own script averages the atoms' charges, and gives any maximum of the density on a bond between two like atoms of a non-metal or metalloid to those atoms.", "Electrons between the atoms, as in an electride, count as an atom's unless the density has a maximum there.", "The remaining notes are on the crystal's structure and ground state.", "r²SCAN puts the magnetic metals Cr, Fe and Co too low in energy beside many of their compounds, so one that has been made can seem unstable, most of all where that element is among its competing phases.", "r²SCAN can give a metal moments that are too large, or that the real one lacks, and can choose the wrong order."], "structure": {"cell": {"a": 4.307, "c": 6.107}, "sites": [["Mg", "1a", 0, 0, 0], ["Mg", "1d", 0.5, 0.5, 0.5], ["Ti", "1b", 0, 0, 0.5], ["Fe", "1c", 0.5, 0.5, 0], ["Rh", "4i", 0, 0.5, 0.2482]], "relaxed_in": "r²SCAN", "starting_structure": "a calculated one from the Open Quantum Materials Database"}, "values": {"mean_charges_e": {"Mg": 1.59, "Ti": 1.51, "Fe": 0.59, "Rh": -1.32}, "mean_basin_volumes_Å3": {"Mg": 4.9, "Ti": 9.4, "Fe": 11.3, "Rh": 20.7}}, "ground_state": {"method": "r²SCAN", "program": "our DFT code", "energy_above_hull_meV_per_atom": 14, "magnetic_order": "ferromagnetic"}, "run_times": {"this_property": ["Our DFT code, r²SCAN single point with Bader charges (8 atoms, 768 k-points, spin-polarised): 68 s on 4 vCPUs (AMD EPYC)."]}}